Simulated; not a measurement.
{"formula": "Pd6AuBi", "space_group": "Fm-3m", "property": "relaxed structure and formation energy", "method": {"name": "r²SCAN", "program": "dft", "known_error": "On alloys and other crystals with few anions or none in our tests, it missed measured formation enthalpies by 0.05 eV per atom and volumes by 1.5% on average. Its competing phases and elements may have used any of our builds. Put on one zero, their energies agreed within 0.13 meV per atom in nine of ten, but about one magnetic run in fifty ended in another state."}, "notes": ["A learned potential took the relaxation's first steps, and DFT finished it. No distortion of lower symmetry was looked for, except any that an order of spins or orbitals brings, so the crystal may be unstable against one.", "The values with spin–orbit coupling rest on a further run, with no atom moved. All the others leave it out. In our tests on four compounds of Pb, formation energies lay 0.12 eV per atom below measured enthalpies on average without the coupling, and 0.03 below with it.", "The hull is built from a list of measured and predicted phases of these elements, in the same method. Most of those were relaxed by a learned potential and then loosely by DFT, which in a few left the potential's cell as it was.", "In our tests the cohesive energies of 22 transition metals missed by 0.4 eV per atom on average, and a compound carries its elements' errors in proportion.", "Without spin–orbit coupling, which lowers free atoms of Tl, Pb, Bi and Po, the cohesive energy is too high.", "The states at the Fermi level are averaged over about 0.1 eV.", "The formation energy is relative to fcc Pd (ferromagnetic in r²SCAN, unlike the real metal; the moments lower that metal by about 10 meV per Pd atom), fcc Au and rhombohedral Bi."], "values": {"formation_energy_eV_per_atom": -0.184, "energy_above_hull_meV_per_atom": 0, "cohesive_energy_eV_per_atom": 3.97, "band_gap_eV": 0.0, "states_at_fermi_level_per_eV_per_atom": 0.58, "unenhanced_sommerfeld_coefficient_mJ_per_K2_per_mol_of_atoms": 1.36, "density_g_per_cm3": 13.31, "volume_Å3_per_atom": 16.29, "magnetic_order": "none", "formation_energy_with_spin_orbit_eV_per_atom": -0.155, "band_gap_with_spin_orbit_eV": 0.0, "states_at_fermi_level_with_spin_orbit_per_eV_per_atom": 0.53, "dimensions_of_bonding": 3, "is_polar": false, "nearest_neighbours_Å": {"Pd–Au": 2.85, "Pd–Bi": 2.85}, "neighbours": {"Pd": "2 Au at 2.85 Å, 8 Pd at 2.85 Å and 2 Bi at 2.85 Å [cuboctahedron]", "Au": "12 Pd at 2.85 Å [cuboctahedron]", "Bi": "12 Pd at 2.85 Å [cuboctahedron]"}, "lowest_mixture_of_other_formulas": [{"formula": "Pd5Bi", "space_group": "C2/m", "share_of_atoms": 0.75, "formation_energy_eV_per_atom": -0.195, "structure_is_from": "Alexandria"}, {"formula": "PdAu", "space_group": "I4_1/amd", "share_of_atoms": 0.25, "formation_energy_eV_per_atom": -0.111, "structure_is_from": "our own calculations"}], "energy_above_that_mixture_meV_per_atom": -11}, "structure": {"cell": {"a": 8.048}, "sites": [["Pd", "24d", 0, 0.25, 0.25], ["Au", "4a", 0, 0, 0], ["Bi", "4b", 0.5, 0.5, 0.5]], "relaxed_in": "r²SCAN", "before_relaxation": {"source": "a calculated one, made by putting other elements into a structure from the Materials Project or the Crystallography Open Database and relaxing it with the learned potential PET-OMat", "space_group": "Fm-3m", "cell": {"a": 8.117}, "sites": [["Pd", "24d", 0, 0.25, 0.25], ["Au", "4a", 0, 0, 0], ["Bi", "4b", 0.5, 0.5, 0.5]]}}, "notes_on_the_results": {"notes": ["An estimate puts this formula's other structure higher. It rests on a stored DFT result in the DFT code's r²SCAN+rVV10, shifted by a fit to the scale of the DFT code's r²SCAN. Only the shift depends on a structure that a learned potential relaxed. The nearest is in space group P4/mmm, and is estimated to lie about 5 meV per atom higher.", "The relaxed crystal is itself among the listed phases, one from our own calculations.", "No lower state came from starting with parallel spins."]}, "run_times": {"relaxation_and_ground_state": ["r²SCAN single point, 5 runs (8 atoms): from 5 s (6×6×6 k-mesh, light settings) to 8 s (9×9×9 k-mesh) on 4 vCPUs (AMD EPYC), summing to 35 s.", "r²SCAN relaxation (8 atoms, 7×7×7 k-mesh, 5 steps): 9 s on 4 vCPUs (AMD EPYC).", "r²SCAN single point with band energies (8 atoms, 7×7×7 k-mesh, bands at 72 k-points): 12 s on 4 vCPUs (AMD EPYC).", "r²SCAN single point with density of states (8 atoms, 5×5×5 k-mesh, 10×10×10 k-mesh for the density of states): 10 s on 4 vCPUs (AMD EPYC).", "r²SCAN+SOC single point with density of states (8 atoms, 5×5×5 k-mesh, 10×10×10 k-mesh for the density of states): 11 s on 16 vCPUs (AMD EPYC).", "Together these used 7.3 vCPU-minutes."]}}